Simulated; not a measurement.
{"material": "an amorphous solid of 14.7% Na₂O, 16.2% K₂O, 18.4% BaO, 50.7% P₂O₅ by moles", "nominal_atomic_percent": {"Ba": 3.79, "K": 6.71, "Na": 6.08, "O": 62.49, "P": 20.92}, "how_its_cells_were_made": "The learned potential PET-MAD-S 1.6 cooled 6 melts of about 101 atoms (starting temperature 2500 to 2800 K) at 55 to 62 K/ps, with its pressure corrected to DFT's, to 45% of their starting temperature, and then to 300 K in a few ps. VASP, in r²SCAN+rVV10 without spin, then relaxed each glass's atoms and volume at 0 K. Springs kept the hot anions from pairing. So fast a quench leaves more disorder than a real glass has, and the composition may really crystallise or unmix.", "cell": "Number 2 of 6. One cell's values scatter about the glass's.", "atoms_in_the_cell": {"Ba": 4, "K": 7, "Na": 6, "O": 63, "P": 21}, "structure": {"method": "A learned potential's quench, last relaxed in r²SCAN+rVV10 by our DFT code.", "cubic_cell_side_angstrom": 11.367, "positions_angstrom": {"Ba": [[6.29, 1.05, 10.67], [2.3, 0.44, 10.32], [11.22, 0.57, 3.95], [10.7, 6.23, 7.66]], "K": [[10.31, 9.5, 10.62], [10.2, 6.93, 3.23], [2.01, 6.52, 11.03], [10.34, 2.13, 8.21], [1.3, 8.3, 5.34], [7.21, 0.74, 6.47], [4.1, 2.61, 4.04]], "Na": [[1.69, 3.18, 2.07], [3.07, 6.03, 6.55], [5.29, 5.71, 2.5], [7.35, 8.63, 2.17], [6.1, 8.5, 5.49], [4.76, 8.8, 11.36]], "O": [[5.19, 10.19, 9.66], [9.21, 8.16, 8.68], [4.25, 8.32, 8.27], [5.51, 10.14, 7.08], [10.71, 5.54, 10.19], [6.71, 8.49, 8.58], [1.84, 7.87, 7.77], [4.25, 11.0, 0.98], [9.5, 5.22, 1.04], [2.78, 10.24, 7.83], [3.45, 4.41, 10.09], [0.49, 8.15, 0.98], [8.17, 4.91, 5.08], [9.94, 10.61, 1.77], [6.25, 5.05, 8.88], [8.76, 7.61, 0.5], [8.42, 3.28, 3.22], [7.65, 5.54, 10.82], [1.08, 5.61, 5.1], [8.21, 10.53, 8.78], [6.5, 6.44, 6.17], [3.92, 7.9, 4.55], [7.36, 6.1, 1.94], [4.3, 1.45, 8.89], [9.13, 2.52, 5.54], [10.39, 4.36, 4.28], [5.67, 4.7, 4.48], [5.63, 4.14, 11.12], [0.55, 4.65, 0.89], [7.21, 2.67, 8.74], [8.4, 0.84, 2.87], [6.55, 1.83, 4.21], [10.14, 3.24, 11.03], [11.14, 1.97, 1.64], [2.35, 1.25, 7.33], [0.54, 9.34, 3.26], [11.14, 0.95, 10.66], [1.27, 3.17, 4.31], [0.49, 11.18, 8.1], [3.65, 10.04, 3.26], [2.64, 0.88, 2.61], [8.63, 4.66, 8.01], [9.65, 10.51, 5.32], [8.98, 1.22, 0.47], [1.97, 10.17, 1.37], [8.05, 9.15, 6.65], [6.67, 2.32, 1.69], [0.12, 3.77, 6.52], [2.5, 8.99, 9.99], [6.54, 3.97, 6.72], [3.89, 2.35, 0.16], [5.32, 6.63, 10.69], [4.64, 1.79, 6.35], [1.87, 5.29, 8.45], [1.52, 2.91, 9.46], [2.51, 7.98, 2.42], [10.1, 8.01, 5.67], [1.51, 10.88, 5.73], [7.47, 10.68, 1.04], [3.64, 4.64, 1.24], [3.34, 3.45, 7.73], [5.0, 8.12, 2.25], [8.15, 8.74, 4.24]], "P": [[8.17, 9.14, 8.23], [8.7, 0.01, 1.53], [5.44, 9.45, 8.38], [7.3, 4.02, 8.12], [0.54, 4.19, 5.14], [4.06, 3.82, 0.07], [9.04, 3.67, 4.62], [1.22, 8.9, 2.02], [3.21, 11.0, 2.05], [8.29, 6.24, 0.78], [6.61, 5.1, 5.57], [10.49, 1.81, 0.31], [10.69, 4.72, 0.06], [1.64, 11.19, 7.17], [3.81, 1.9, 7.55], [6.15, 5.46, 10.38], [7.33, 2.07, 2.99], [2.38, 3.98, 8.92], [2.73, 8.79, 8.53], [9.09, 9.11, 5.37], [3.87, 8.44, 3.17]]}}, "density": {"method": "The volume that VASP's r²SCAN+rVV10 gave after the learned potential's quench.", "known_error": "It was 4% from the measured density (root mean square) in 45 oxide glasses and dense films.", "g_per_cm3": 2.96}, "thermal_conductivity": {"method": "Calculated by the harmonic theory of Allen and Feldman, in r²SCAN+rVV10 without spin, by our plane-wave PAW DFT code. That relaxed the cell's atoms again at its volume, to 0.003 eV/Å, and found its force constants by perturbation theory, at 500 eV and Γ. They were interpolated to 4×4×4 wavevectors, with the long-ranged forces of the Born charges. A mode's diffusivity sums its couplings to the others by the heat flux, and we gave that sum's delta function a Gaussian's standard deviation of 1.2 meV, which is four spacings of the lower half of the modes. The modes have Bose–Einstein statistics, and the structure is frozen at every temperature. Anharmonicity, the long free paths of sound waves, any electrons' heat and a film's interfaces are left out.", "known_error": "It usually reads low, and it failed its check on films. For about 55 bulk oxide glasses at room temperature, it gave a median 0.8 of the measured value, and 0.65 to 1.1 for eight in ten. About a quarter of those were measured as diffusivities, which we multiplied by our own heat capacities. For 19 oxide and nitride films the median was 0.8 too, but that range was 0.5 to 1.6, and it predicted the changes between one laboratory's films no better than assuming none. In–Zn and In–Ga–Zn oxides read 0.45 to 0.75, and no oxide of Hf or Zr could be checked. Other temperatures are nearly unchecked, and the cold values can be much lower still, as Si₃N₄'s was at 100 K.", "at_300_k_w_per_m_k": 0.392, "along_x_y_and_z_at_300_k_w_per_m_k": [0.387, 0.378, 0.412], "by_temperature_w_per_m_k": {"100 K": 0.283, "150 K": 0.328, "200 K": 0.356, "250 K": 0.376, "300 K": 0.392, "400 K": 0.416, "500 K": 0.433, "600 K": 0.445}}, "dielectric_response": {"method": "Perturbation theory in r²SCAN+rVV10 by our DFT code, on a shifted 2×2×2 mesh, with the ions' part from the harmonic modes at Γ. One soft mode can dominate that part in a cell.", "known_error": "These weren't themselves checked against measurements. In 356 oxide cells both constants were a median 2% above those of a method in VASP, whose static constant erred by about 25% against measured oxides. That one was 1.6 to 1.8 times too high for five of nine films with much La or Zr, and only 0.4 to 0.6 of the four highest measured constants, those of Nb₂O₅, SrTa₂O₆, LaLuO₃ and a bismuth borate.", "electronic_dielectric_constant": 2.37, "static_dielectric_constant": 6.73, "mean_born_charges_e": {"Ba": 2.69, "K": 1.21, "Na": 1.13, "O": -1.51, "P": 3.28}}, "run_times": ["r²SCAN+rVV10 relaxation, perturbation theory with a field and Allen–Feldman sums in our DFT code (101 atoms): 550 s on 16 vCPUs (AMD EPYC)."]}